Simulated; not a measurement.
{"formula": "NiB", "space_group": "Pnma", "property": "Bader charges", "method": {"name": "r²SCAN, with Bader's analysis of the density", "program": "our DFT code", "known_error": "In our tests on over 100 crystals, our DFT code's and VASP's mean charges of an element differed by 0.01 e in the median, and by about 0.3 e at most, in perchlorates, where our DFT code's match a calculation with all the electrons."}, "notes": ["A Bader charge is not an oxidation state: in a salt it's usually smaller, and in an alloy it also counts how the atoms share the space.", "Our own script averages the atoms' charges, and gives any maximum of the density on a bond between two like atoms of a non-metal or metalloid to those atoms.", "Electrons between the atoms, as in an electride, count as an atom's unless the density has a maximum there."], "caution": "The crystal's structure or ground state is in some doubt; see the notes after the results.", "values": {"mean_charges_e": {"Ni": 0.27, "B": -0.27}, "mean_basin_volumes_Å3": {"Ni": 9.0, "B": 6.9}}, "structure": {"cell": {"a": 5.458, "b": 2.955, "c": 3.93}, "sites": [["Ni", "4c", 0.1793, 0.25, 0.1171], ["B", "4c", 0.0342, 0.25, 0.6165]], "relaxed_in": "r²SCAN", "starting_structure": "a calculated one from the Alexandria database"}, "ground_state": {"method": "r²SCAN", "program": "our DFT code", "energy_above_hull_meV_per_atom": 10, "magnetic_order": "none"}, "notes_on_the_results": {"notes": ["The remaining notes are on the crystal's structure and ground state.", "Another structure of this formula, a measured one (COD 9008947) in space group Cmcm, lies 8 meV per atom below the crystal."]}, "run_times": {"this_property": ["Our DFT code, r²SCAN single point with Bader charges (8 atoms, 1,296 k-points): 35 s on 4 vCPUs (AMD EPYC)."]}}